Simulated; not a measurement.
{"formula": "MgAg14Sn", "space_group": "P4/mmm", "property": "electric field gradients and quadrupole couplings", "method": {"name": "r²SCAN", "program": "dft", "known_error": "In our tests on 74 crystals, 83 quadrupole couplings of various elements lay typically 10% from the measured ones, and within 25% four times in five, though small ones can be far off."}, "notes": ["The gradients are for atoms at rest. Vzz is the tensor's principal value of largest size. A coupling is the size of eQVzz/h, for the isotope's tabulated quadrupole moment Q (Stone, IAEA, INDC(NDS)-0833, 2021). A site's number counts its element's sites in the structure's order.", "Spin–orbit coupling is left out, which can move the gradients at and beside Sn. In our tests it moved some heavy elements' by next to nothing, and Bi's in Bi₂Se₃ by over half.", "The remaining notes are on the crystal's structure and ground state.", "r²SCAN puts grey tin, the reference for Sn, about 0.1 eV per atom too far below white tin, the metal (against the real difference in Mehl et al., arXiv:2010.07168). So a metal's formation energy can be about 0.1 eV too high for each Sn atom, as our fit to measured intermetallics also finds, with a wide scatter. That changes its energy above the hull only where elemental Sn is a competing phase."], "caution": "Some of these results are doubtful; see the notes after them.", "structure": {"cell": {"a": 5.847, "c": 8.281}, "sites": [["Mg", "1a", 0, 0, 0], ["Ag", "1b", 0, 0, 0.5], ["Ag", "1d", 0.5, 0.5, 0.5], ["Ag", "2e", 0, 0.5, 0.5], ["Ag", "2f", 0, 0.5, 0], ["Ag", "8r", 0.2472, 0.2472, 0.2535], ["Sn", "1c", 0.5, 0.5, 0]], "relaxed_in": "r²SCAN", "starting_structure": "a calculated one from the Alexandria database"}, "values": {"sites": {"Mg": {"Vzz_1e21_V_per_m2": -0.35, "asymmetry": 0.0, "Vzz_axis": "along c", "isotope": "25Mg", "quadrupole_coupling_size_MHz": 1.68, "highest_NQR_line_MHz": 0.505}, "Ag1": {"Vzz_1e21_V_per_m2": -0.95, "asymmetry": 0.0}, "Ag2": {"Vzz_1e21_V_per_m2": 1.92, "asymmetry": 0.0}, "Ag3": {"Vzz_1e21_V_per_m2": null}, "Ag4": {"Vzz_1e21_V_per_m2": 4.04, "asymmetry": 0.9}, "Ag5": {"Vzz_1e21_V_per_m2": 2.23, "asymmetry": 0.76}, "Sn": {"Vzz_1e21_V_per_m2": null}}}, "ground_state": {"method": "r²SCAN", "program": "dft", "energy_above_hull_meV_per_atom": 13, "magnetic_order": "none"}, "notes_on_the_results": {"notes": ["In 10²¹ V/m², Vzz comes out as +0.52 (asymmetry 0.17) at Ag3 and −0.09 (asymmetry 0.00) at Sn. That isn't given as a value, since it changes much with the k-points.", "At Ag1, Ag2, Ag4 and Ag5, a coarser mesh of k-points may change the gradient by up to a quarter, or by 0.04 × 10²¹ V/m² where it is small.", "Where the asymmetry is near 1, Vzz's sign and axis say little."]}, "run_times": {"this_property": ["r²SCAN single point with electric field gradients (16 atoms, 640 k-points): 23 s on 16 vCPUs (Intel Xeon).", "r²SCAN single point with electric field gradients (16 atoms, 288 k-points): 55 s on 4 vCPUs (Intel Xeon).", "Together these used 9.8 vCPU-minutes."]}}